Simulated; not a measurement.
{"formula": "FeRh2Pd", "space_group": "R-3m", "property": "electric field gradients and quadrupole couplings", "method": {"name": "r²SCAN", "program": "our DFT code", "known_error": "In our tests on 74 crystals, none a known magnet or with a U, 83 quadrupole couplings lay typically 10% from the measured ones, but small ones can be far off, and in four salts with nearly degenerate d orbitals Fe's Mössbauer splittings were mostly 1.6 to 3 times too large."}, "notes": ["The gradients are for atoms at rest. Vzz is the tensor's principal value of largest size. A coupling is the size of eQVzz/h, for the isotope's tabulated quadrupole moment Q (Stone, IAEA, INDC(NDS)-0833, 2021).", "The gradient at Pd is what is left of large parts that cancel. In our repeats of gradients over 0.3 × 10²¹ V/m² that passed our other checks, our DFT code's and VASP's sizes differed by over a quarter at 3 of 36 sites of Pd and 12 of 55 of Pt.", "The gradients are those of the magnetic state, whose order, uneven filling of the orbitals or slight distortion can give a site a gradient or an asymmetry that the structure's symmetry forbids. Where it makes a site's atoms differ, the largest is given. An NQR line leaves out the hyperfine field of that order, which would split it.", "The remaining notes are on the crystal's structure and ground state.", "r²SCAN puts the magnetic metals Cr, Fe and Co too low in energy beside many of their compounds, so one that has been made can seem unstable, most of all where that element is among its competing phases.", "r²SCAN can give a metal moments that are too large, or that the real one lacks, and can choose the wrong order."], "caution": "Some of these results are doubtful; see the notes after them.", "structure": {"cell": {"a": 2.721, "c": 25.948}, "sites": [["Fe", "3a", 0, 0, 0], ["Rh", "6c", 0, 0, 0.2557], ["Pd", "3b", 0, 0, 0.5]], "relaxed_in": "r²SCAN", "starting_structure": "a calculated one from the Alexandria database"}, "values": {"sites": {"Fe": {"Vzz_1e21_V_per_m2": -2.91, "asymmetry": 0.0}, "Rh": {"Vzz_1e21_V_per_m2": -3.66, "asymmetry": 0.0}, "Pd": {"Vzz_1e21_V_per_m2": 1.08, "asymmetry": 0.0, "Vzz_axis": "along c", "isotope": "105Pd", "quadrupole_coupling_size_MHz": 17.3, "highest_NQR_line_MHz": 5.19}}}, "ground_state": {"method": "r²SCAN", "program": "our DFT code", "energy_above_hull_meV_per_atom": 111, "magnetic_order": "ferromagnetic"}, "notes_on_the_results": {"notes": ["By Löwdin's projections, Pd's d orbitals hold 9.28 electrons, and dxy + dx²−y² − (dxz + dyz)/2 − dz² is 0.00, with z along the axis of Vzz. These counts move charge from anions to cations, so they compare only between sites with like neighbours, and to about 0.03 electron. A positive imbalance makes Vzz more positive, but uneven p orbitals, which aren't counted, often outweigh it.", "At Fe and Rh, a coarser mesh of k-points may change the gradient by up to a quarter, or by 0.04 × 10²¹ V/m² where it is small."]}, "run_times": {"this_property": ["Our DFT code, r²SCAN single point with electric field gradients, 2 runs (4 atoms, spin-polarised): 53 s (8,192 k-points) and 1.7 min (21,296 k-points) on 16 vCPUs (AMD EPYC).", "Our DFT code, r²SCAN single point (4 atoms, 6,272 k-points, spin-polarised): 41 s on 16 vCPUs (AMD EPYC).", "Together these used 53 vCPU-minutes."]}}